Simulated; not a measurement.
{"formula": "Hf2Rh2Al", "space_group": "Immm", "property": "plasma frequency and Fermi velocity", "method": {"name": "r²SCAN", "program": "The DFT code and BoltzTraP2 26.3.1", "known_error": "In our tests on 28 metals, its plasma frequencies missed the measured ones by 13% in the median and were mostly too high, most of all in the magnets Fe and FeSn, at 1.7 and 2.6 times the measured."}, "notes": ["BoltzTraP2 interpolated the bands from 381 irreducible k-points. The sums over the Fermi surface are at 300 K, without spin–orbit coupling. The plasma frequency is Drude's, unscreened. All electrons are taken to have one mean free path λ, which isn't calculated. Correlations that make electrons heavier are left out."], "values": {"plasma_frequency_eV": 4.27, "rms_fermi_velocity_1e5_m_per_s": 4.1, "resistivity_times_mean_free_path_1e-16_ohm_m2": 13.3, "lowest_plasma_frequency_eV": 2.93, "highest_plasma_frequency_eV": 5.62, "resistivity_times_mean_free_path_along_best_axis_1e-16_ohm_m2": 8.53, "resistivity_times_mean_free_path_along_worst_axis_1e-16_ohm_m2": 25.0}, "structure": {"cell": {"a": 4.143, "b": 5.509, "c": 7.642}, "sites": [["Hf", "4i", 0, 0, 0.3005], ["Rh", "4g", 0, 0.2614, 0], ["Al", "2b", 0, 0.5, 0.5]], "relaxed_in": "r²SCAN", "starting_structure": "a calculated one from the Alexandria database"}, "ground_state": {"method": "r²SCAN", "program": "dft", "energy_above_hull_meV_per_atom": 79, "magnetic_order": "none"}, "notes_on_the_results": {"notes": ["The plasma frequency is 5.62 eV along a, 3.82 along c and 2.93 along b, with a root mean square of 4.27. On their own k-mesh, these sums have 0.73 states per eV and atom at the Fermi level.", "The resistivity times λ is 8.53 × 10⁻¹⁶ Ω m² along a, 14.5 along c and 25.0 along b, with a harmonic mean of 13.3."]}, "run_times": {"this_property": ["r²SCAN single point with band energies, 3 runs (5 atoms, 576 k-points): from 8 s (bands at 152 k-points) to 21 s (bands at 320 k-points) on 4 vCPUs (AMD EPYC), summing to 39 s.", "BoltzTraP2, band interpolation and Boltzmann transport, 2 runs (5 atoms, 4 bands): 7 s (152 irreducible k-points) and 7 s (381 irreducible k-points) on 4 vCPUs (AMD EPYC).", "Together these used 3.5 vCPU-minutes."]}}